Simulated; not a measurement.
{"conductor": "Mo (bcc)", "boundary": "Σ13 (431)[-111] symmetric tilt boundary", "disorientation_deg": 27.8, "guest": "Ni", "series": ["The resistance that guests add to the Σ13 (431)[-111] symmetric tilt boundary of Mo (bcc)", "The resistance that Ni adds to conductors' grain boundaries"], "method": "Landauer transmission at zero bias between two semi-infinite perfect crystals, from plane-wave PAW DFT in our DFT code, in r²SCAN, PBEsol and LAK (the meta-GGA of Lebeda, Aschebrock and Kümmel), all on one structure. The junction's potential comes from a slab of 78 atoms, with about 15 Å or more of each crystal, k-points that span 38 Å or more, a Gaussian smearing of 0.1 eV and no search for lower electronic states. Each crystal's potential comes from a bulk run of its own. The plane waves fade out smoothly around 480 eV in r²SCAN, 360 eV in PBEsol and 570 eV in LAK. The conductance per area, G, is averaged over the electrons' energies at 300 K, with the atoms at rest, and is summed over 1,135 inequivalent k-points in r²SCAN, which the program refined. With G₁ and G₂ the perfect crystals' ballistic conductances, the specific resistance is 1/G − (1/G₁ + 1/G₂)/2, a formula that takes the arriving electrons' directions to be randomised. 1 fΩ m² is 10⁻¹⁵ Ω m². Those sizes and methods are of the cell with 3.95 guests per nm². The clean boundary has the same cutoffs, in its own repeat.", "structure_found_by": "The clean boundary is flat, ordered and at 0 K. 2,399 trials on interatomic potentials, ranked by the learned potential PET-MAD, proposed its forms. r²SCAN relaxed the best in a periodic bicrystal, whose boundaries are about 13 Å apart, and this is the lowest that ended soundly, or the simplest that ties with it. It was then set between two perfect crystals at r²SCAN's lattice, which were held at the offset of that bicrystal's grains, and r²SCAN relaxed the 19 Å between them again, in a slab with about 7 Å or more of each. At 0.99 guests per nm², a learned potential proposed the guest's sites, r²SCAN relaxed 6 of them, and the lowest sound one was taken. Each denser cell starts from that site in a smaller repeat, with no new search, so it needn't be the lowest form at its coverage, and whether it would form wasn't calculated. Every cell was relaxed as a bicrystal with guests at one of its two boundaries, whose grains could part and slide, and then between perfect crystals as the clean one was. The guests are an ordered array, and not a random one. The dilute guest had no moment over 0.1 μB, so no cell has spin.", "tests": "On 15 ordered grain boundaries in 11 conductors, 25 Å of each crystal in the slab changed the resistance by at most 0.5%. Relaxing a region about 10 Å thicker around each of those boundaries changed its resistance by at most 2%. As a second code, SIESTA with TBtrans repeated 200 of our smaller ordered boundaries in PBEsol, on the same structures and by the same formula. Of those, 95 had a guest, and 183 were drawn at random. It gave no result on 2 more. Our DFT code's whole resistance differed from SIESTA's by a median 1.3%, and by at most 20%. In seven null tests, in which the guest was the host's own atom in a shaken supercell, the resistance came within 1.5% of the clean boundary's, and our margin for a real change is twice that. Without the refined run, what the guests add in the main method moved by a median 0.2% of the clean boundary's resistance, and by at most 3%, in 51 cells of 19 cases. A null test at copper's coherent twin was then 3.6% off, so without that run the margin is 7% at a boundary that reflects under a tenth.", "lab_check": "We found no usable measurement of what a known amount of an impurity adds to a boundary's resistance. On elemental metals' clean boundaries this method missed its lab check, as in earlier studies, since real polycrystals resisted up to several times as much.", "the_dilute_site": {"about": "In r²SCAN, PBEsol and RPBE, on r²SCAN's structures, scaled to each method's lattice, at a fixed length and at 0 K. A negative energy favours the boundary over the guest's lowest site in the bulk. In 20 tests, twice the area moved such an energy by about 0.04 eV on average (3 to 6% of the mean size), and by 0.2 eV at most. The lab check above isn't of these energies.", "sort": "in place of Mo", "distance_from_the_boundary's_plane_A": 0.68, "segregation_energy_eV": {"r²SCAN": -1.06, "PBEsol": -1.0, "RPBE": -0.9}}, "by_coverage": [{"guests_per_nm2": 0.99, "guests'_spacing_along_their_rows_and_between_those_A": [10.3, 9.8], "doubts": ["Some of these results are doubtful; see the notes after them."], "results": {"r²SCAN": {"specific_resistance_fOhm_m2": 0.857, "conductance_per_fOhm_m2": 0.5879, "perfect_crystal's_ballistic_conductance_per_fOhm_m2": 1.19, "percent_of_channels_reflected": 50.4, "program's_estimate_of_the_k_sum's_error_in_the_conductance_percent": 0.8}, "PBEsol": {"specific_resistance_fOhm_m2": 0.822, "conductance_per_fOhm_m2": 0.6112, "perfect_crystal's_ballistic_conductance_per_fOhm_m2": 1.23, "percent_of_channels_reflected": 50.2, "program's_estimate_of_the_k_sum's_error_in_the_conductance_percent": 0.8}, "LAK": {"specific_resistance_fOhm_m2": 0.906, "conductance_per_fOhm_m2": 0.5607, "perfect_crystal's_ballistic_conductance_per_fOhm_m2": 1.14, "percent_of_channels_reflected": 50.8, "program's_estimate_of_the_k_sum's_error_in_the_conductance_percent": 0.8}}, "clean_boundary's_specific_resistance_fOhm_m2": {"r²SCAN": 0.811, "PBEsol": 0.771, "LAK": 0.863}, "added_resistance_fOhm_m2": {"r²SCAN": 0.047, "PBEsol": 0.051, "LAK": 0.044}, "added_as_percent_of_the_clean": {"r²SCAN": 6, "PBEsol": 7, "LAK": 5}, "agreement": "All 3 methods with a value have it raise the resistance, by 5% to 7%.", "in_r²SCAN": {"guest's_neighbours_within_1.25_times_its_shortest_bonds_A": {"Mo": [2.43, 2.49, 2.57, 2.63, 2.71, 2.75, 2.84, 2.91, 2.93, 3.03]}, "widening_over_the_clean_boundary_A": -0.06, "grains'_slide_from_the_start_A": 0.06, "largest_change_in_a_distance_under_3.5_A_from_the_start_A": 0.04, "guest's_Bader_charge_e": -0.7}, "notes_on_the_results": {"doubts": ["In r²SCAN and PBEsol and LAK this cell or the clean one lacks the second, refined self-consistent run, so their difference is less sure.", "In the transmission's longer slab r²SCAN leaves a force of 0.12 eV/Å on a relaxed atom."]}}, {"guests_per_nm2": 3.95, "guests'_spacing_along_their_rows_and_between_those_A": [2.7, 9.3], "doubts": ["Some of these results are doubtful; see the notes after them."], "results": {"r²SCAN": {"specific_resistance_fOhm_m2": 0.853, "conductance_per_fOhm_m2": 0.5889, "perfect_crystal's_ballistic_conductance_per_fOhm_m2": 1.18, "percent_of_channels_reflected": 50.2, "program's_estimate_of_the_k_sum's_error_in_the_conductance_percent": 0.7}, "PBEsol": {"specific_resistance_fOhm_m2": 0.818, "conductance_per_fOhm_m2": 0.6118, "perfect_crystal's_ballistic_conductance_per_fOhm_m2": 1.23, "percent_of_channels_reflected": 50.1, "program's_estimate_of_the_k_sum's_error_in_the_conductance_percent": 0.7}, "LAK": {"specific_resistance_fOhm_m2": 0.898, "conductance_per_fOhm_m2": 0.5626, "perfect_crystal's_ballistic_conductance_per_fOhm_m2": 1.14, "percent_of_channels_reflected": 50.5, "program's_estimate_of_the_k_sum's_error_in_the_conductance_percent": 0.7}}, "clean_boundary's_specific_resistance_fOhm_m2": {"r²SCAN": 0.811, "PBEsol": 0.771, "LAK": 0.863}, "added_resistance_fOhm_m2": {"r²SCAN": 0.042, "PBEsol": 0.047, "LAK": 0.036}, "added_as_percent_of_the_clean": {"r²SCAN": 5, "PBEsol": 6, "LAK": 4}, "agreement": "All 3 methods with a value have it raise the resistance, by 4% to 6%.", "in_r²SCAN": {"guest's_neighbours_within_1.25_times_its_shortest_bonds_A": {"Mo": [2.37, 2.42, 2.53, 2.59, 2.78, 2.81, 2.83], "Ni": [2.73, 2.73]}, "widening_over_the_clean_boundary_A": -0.23, "grains'_slide_from_the_start_A": 0.08, "largest_change_in_a_distance_under_3.5_A_from_the_start_A": 0.2, "guest's_Bader_charge_e": -0.63}, "notes_on_the_results": {"doubts": ["In r²SCAN and PBEsol and LAK this cell or the clean one lacks the second, refined self-consistent run, so their difference is less sure.", "In the transmission's longer slab r²SCAN leaves a force of 0.12 eV/Å on a relaxed atom."]}}], "the_boundary": {"about": "In r²SCAN, for the clean boundary in the periodic bicrystal. A bond joins atoms within 3.8 Å. An atom is disturbed if its neighbours lie, as a root mean square, over a tenth of the shortest bond from their places in either grain.", "lattice_constants_A": [3.151, 3.151, 3.151], "energy_J_m2": 1.931, "excess_volume_A3_per_A2": 0.25, "repeat's_area_A2": 25.3, "the_boundary's_plane_is": "a glide plane", "disturbed_atoms_per_nm2": 31.6, "net_bonds_missing_per_nm2": 7.9, "shortest_distances_A": {"bicrystal": {"Mo–Mo": 2.49}, "bulk": {"Mo–Mo": 2.73}}}, "structure_at_3.95_guests_per_nm2": {"guest's_place_among_the_atoms_between_counted_from_0": 14, "repeat_in_the_plane_A": [[2.7287, 0.0, 0.0], [0.9096, 9.2756, 0.0]], "lower_crystal": {"fills_the_heights_below_A": 3.214, "vectors_A": [[2.7287, 0.0, 0.0], [0.9096, 9.2756, 0.0], [-0.9096, 2.4973, 0.6179]], "atoms_A": [["Mo", 1.575, 8.202, 6.613]]}, "atoms_between_A": [["Mo", 1.581, 4.987, 3.521], ["Mo", 3.385, 7.486, 4.144], ["Mo", 1.567, 0.702, 4.757], ["Mo", 0.661, 3.195, 5.378], ["Mo", 2.482, 5.695, 5.983], ["Mo", 1.56, 8.206, 6.623], ["Mo", 2.48, 1.416, 7.235], ["Mo", 1.576, 3.911, 7.843], ["Mo", 0.664, 6.414, 8.426], ["Mo", 2.467, 8.944, 9.126], ["Mo", 0.656, 2.119, 9.703], ["Mo", 2.509, 4.628, 10.303], ["Mo", 1.517, 7.056, 10.811], ["Mo", 2.523, 0.429, 11.702], ["Ni", 1.779, 2.902, 11.836], ["Mo", 2.256, 7.549, 13.089], ["Mo", 3.126, 4.999, 13.137], ["Mo", 1.072, 2.382, 14.032], ["Mo", 2.099, -0.008, 14.742], ["Mo", 1.225, 6.654, 15.342], ["Mo", 2.056, 4.208, 15.804], ["Mo", 0.251, 1.738, 16.525], ["Mo", 2.095, 8.495, 17.163], ["Mo", 3.012, 5.977, 17.755], ["Mo", 1.159, 3.503, 18.338], ["Mo", 2.083, 1.004, 18.994], ["Mo", 1.175, 7.77, 19.608], ["Mo", 2.088, 5.273, 20.222], ["Mo", 0.259, 2.788, 20.829], ["Mo", 1.189, 0.291, 21.457]], "upper_crystal": {"fills_the_heights_above_A": 21.764, "vectors_A": [[-2.7287, 0.0, 0.0], [-0.9096, -9.2756, 0.0], [0.9096, -2.4973, 0.6179]], "atoms_A": [["Mo", 1.182, 3.504, 18.365]]}}, "run_times": ["r²SCAN relaxation between two leads, in our DFT code (52 atoms): 11 s on one H200.", "r²SCAN relaxation of a bicrystal and its third vector, in our DFT code, 2 runs (160 atoms): 87 to 442 s each on 32 vCPUs (AMD EPYC).", "r²SCAN relaxation between two leads, in our DFT code, 2 runs (52 to 208 atoms): 83 to 1,082 s each on 32 vCPUs (AMD EPYC 9755).", "r²SCAN transmission in our DFT code, 2 runs (78 to 312 atoms): 76 to 594 s each on one H100.", "PBEsol transmission in our DFT code, 2 runs (78 to 312 atoms): 68 to 484 s each on one H100.", "LAK transmission in our DFT code, 2 runs (78 to 312 atoms): 122 to 866 s each on one H100.", "LAK transmission in our DFT code (78 atoms): 1,971 s on 32 vCPUs (AMD EPYC 9755).", "r²SCAN relaxation of a bicrystal and its third vector, in our DFT code, 2 runs (40 atoms): 94 to 144 s each on 16 vCPUs (Intel Xeon).", "r²SCAN transmission in our DFT code (78 atoms): 845 s on 32 vCPUs (AMD EPYC).", "PBEsol transmission in our DFT code (78 atoms): 1,236 s on 32 vCPUs (AMD EPYC)."]}